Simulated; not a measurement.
{"formula": "SrAuZn2Si", "space_group": "I4mm", "property": "Mössbauer parameters", "of": {"nucleus": "197Au"}, "method": {"name": "r²SCAN", "program": "dft", "known_error": "Those of linear gold(I) were 11 to 38% too small, and those of square-planar gold(III) up to 1.9 mm/s off, most of all where the measured one is near zero."}, "notes": ["Spin–orbit coupling is left out, which can move the gradients at and beside Au. In our tests it moved some heavy elements' by next to nothing, and Bi's in Bi₂Se₃ by over half.", "The line was fitted to shifts from −1.47 to +2.45 mm/s, so one outside that range may be further off."], "structure": {"cell": {"a": 4.265, "c": 10.922}, "sites": [["Sr", "2a", 0, 0, 0], ["Au", "2a", 0, 0, 0.3876], ["Zn", "4b", 0, 0.5, 0.2416], ["Si", "2a", 0, 0, 0.6177]], "relaxed_in": "r²SCAN", "starting_structure": "a calculated one from the Open Quantum Materials Database"}, "values": {"sites": {"Au": {"isomer_shift_mm_per_s": null, "quadrupole_splitting_mm_per_s": -2.0, "Vzz_1e21_V_per_m2": -18.8, "asymmetry": 0, "Vzz_axis": "along c (towards a neighbouring Si)"}}}, "ground_state": {"method": "r²SCAN", "program": "dft", "energy_above_hull_meV_per_atom": 2, "magnetic_order": "none"}, "notes_on_the_results": {"notes": ["The parameters are for atoms at rest. Velocities are for the γ ray of 77.3 keV. The splitting has the sign of eQVzz, for the ground level's tabulated quadrupole moment Q of +547 mb (Stone, IAEA, INDC(NDS)-0833, 2021).", "At Au the isomer shift comes out as +4.89 mm/s.", "At Au, a coarser mesh of k-points changes the quadrupole splitting by 0.10 mm/s.", "By Löwdin's projections in the DFT code, Au's d orbitals hold 9.69 electrons, and dxy + dx²−y² − (dxz + dyz)/2 − dz² is +0.04, with z along the axis of Vzz. These counts move charge from anions to cations, so they compare only between sites with like neighbours, and to about 0.03 electron. A positive imbalance makes Vzz more positive, but uneven p orbitals, which aren't counted, often outweigh it.", "The isomer shift is against a source in Pt, from the density at the nucleus by a straight line that is fitted to the measured shifts of 12 sites. It misses those by nearly a fifth of their range, so the shift isn't given as a value."]}, "run_times": {"this_property": ["r²SCAN single point with electric field gradients (5 atoms, 4,000 k-points): 70 s on 4 vCPUs (Intel Xeon).", "r²SCAN single point with electric field gradients on a coarser k-mesh as a check (5 atoms, 1,944 k-points): 34 s on 4 vCPUs (Intel Xeon).", "r²SCAN single point (5 atoms, 864 k-points): 16 s on 4 vCPUs (AMD EPYC).", "Together these used 8.0 vCPU-minutes."]}}